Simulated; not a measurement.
{"formula": "BiVO3", "space_group": "P2_1/c", "property": "electric field gradients and quadrupole couplings", "method": {"name": "r²SCAN+U (U = 1 eV on V)", "program": "dft", "known_error": "In our tests on 74 crystals, none a known magnet or with a U, 83 quadrupole couplings lay typically 10% from the measured ones, but small ones can be far off, and in four salts with nearly degenerate d orbitals Fe's Mössbauer splittings were mostly 1.6 to 3 times too large."}, "notes": ["The gradients are for atoms at rest. Vzz is the tensor's principal value of largest size. A coupling is the size of eQVzz/h, for the isotope's tabulated quadrupole moment Q (Stone, IAEA, INDC(NDS)-0833, 2021, and for Bi arXiv:2503.19488). A site's number counts its element's sites in the structure's order. The gradients are calculated with harder PAW data than usual, which can change the gradients at elements other than Bi by about a tenth.", "Spin–orbit coupling is left out, which can move the gradients at and beside Bi. In our tests it moved some heavy elements' by next to nothing, and Bi's in Bi₂Se₃ by over half.", "The gradients are those of the magnetic state, whose order, uneven filling of the orbitals or slight distortion can give a site a gradient or an asymmetry that the structure's symmetry forbids. Where it makes a site's atoms differ, the largest is given. An NQR line leaves out the hyperfine field of that order, which would split it.", "The remaining notes are on the crystal's structure and ground state.", "In our tests on oxides, the gap in r²SCAN with a U missed measured ones by 0.5 eV on average, and was about as often too wide as too narrow.", "r²SCAN+U can choose the wrong magnetic order, or give one to a crystal that really has none.", "With a U, an order of the d orbitals can distort a crystal far more than it really does."], "caution": "Some of these results are doubtful; see the notes after them.", "values": {"sites": {"Bi": {"Vzz_1e21_V_per_m2": -15.2, "asymmetry": 0.58, "Vzz_axis": "at 35° to its shortest bond (to O)", "isotope": "209Bi", "quadrupole_coupling_size_MHz": 155, "highest_NQR_line_MHz": 25.2}, "V1": {"Vzz_1e21_V_per_m2": -7.35, "asymmetry": 0.53, "isotope": "51V", "quadrupole_coupling_size_MHz": 9.25, "highest_NQR_line_MHz": 1.92}, "V2": {"Vzz_1e21_V_per_m2": -8.17, "asymmetry": 0.16, "isotope": "51V", "quadrupole_coupling_size_MHz": 10.3, "highest_NQR_line_MHz": 2.2}, "O1": {"Vzz_1e21_V_per_m2": -0.84, "asymmetry": 0.21, "isotope": "17O", "quadrupole_coupling_size_MHz": 0.523, "highest_NQR_line_MHz": 0.155}, "O2": {"Vzz_1e21_V_per_m2": 0.99, "asymmetry": 0.23, "isotope": "17O", "quadrupole_coupling_size_MHz": 0.611, "highest_NQR_line_MHz": 0.181}, "O3": {"Vzz_1e21_V_per_m2": -1.88, "asymmetry": 0.84, "isotope": "17O", "quadrupole_coupling_size_MHz": 1.16, "highest_NQR_line_MHz": 0.315}}}, "structure": {"cell": {"a": 5.436, "b": 5.613, "c": 9.547, "beta": 124.39}, "sites": [["Bi", "4e", 0.2383, 0.0453, 0.7451], ["V", "2a", 0, 0, 0], ["V", "2d", 0.5, 0, 0.5], ["O", "4e", 0.1417, 0.2005, 0.4566], ["O", "4e", 0.2569, 0.7025, 0.4539], ["O", "4e", 0.3513, 0.0267, 0.2553]], "relaxed_in": "r²SCAN+U (U = 1 eV on V)", "starting_structure": "a calculated one from the Materials Project"}, "ground_state": {"method": "r²SCAN+U", "program": "dft", "energy_above_hull_meV_per_atom": 57, "magnetic_order": "antiferromagnetic"}, "notes_on_the_results": {"notes": ["By Löwdin's projections, Bi's p orbital along the axis of Vzz holds 0.55 electrons, and the two across it 0.53 each on average. These counts move charge from anions to cations, so they compare only between sites with like neighbours, and to about 0.03 electron. So small an imbalance says little about the gradient.", "Where the asymmetry is near 1, Vzz's sign and axis say little.", "The remaining notes are on the crystal's structure and ground state.", "The crystal's relaxation began in space group Pnma with 20 atoms in the primitive cell, and didn't keep that symmetry.", "Another structure of this formula, one built by analogy with a form of BiCrO₃, in space group C2/c, lies 9 meV per atom below the crystal.", "The electrons with a U may settle in several states, and this is the lowest that a search found in this cell."]}, "run_times": {"this_property": ["r²SCAN+U single point with electric field gradients (20 atoms, 160 k-points, spin-polarised, 800 eV cutoff): 3.4 min on 16 vCPUs (AMD EPYC).", "r²SCAN+U single point (20 atoms, 160 k-points, spin-polarised): 1.9 min on 16 vCPUs (AMD EPYC).", "Together these used 85 vCPU-minutes."]}}